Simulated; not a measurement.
{"formula": "SrSc2Mg9", "space_group": "R-3m", "property": "magnetic ground state among collinear orders", "method": {"name": "r²SCAN", "program": "dft", "known_error": "On metals with no moment on V to Ni or in an f shell in our tests, it told rightly whether a magnet has a net moment or is an antiferromagnet in 4 of 7, gave moments to 7 of 18 that have no magnetic order, and made weak magnets' moments several times too large. Its competing phases and elements may have used any of our builds. Put on one zero, their energies agreed within 0.13 meV per atom in nine of ten, but about one magnetic run in fifty ended in another state."}, "notes": ["The moments are spins alone, and a site's is that within a sphere whose radius is about 0.4 of its atom's shortest bond.", "The polarisation is averaged over about 0.1 eV."], "caution": "Some of these results are doubtful; see the notes after them.", "structure": {"cell": {"a": 6.004, "c": 29.301}, "sites": [["Sr", "3a", 0, 0, 0], ["Sc", "6c", 0, 0, 0.1492], ["Mg", "3b", 0, 0, 0.5], ["Mg", "6c", 0, 0, 0.3344], ["Mg", "18h", 0.1634, 0.8366, 0.2458]], "relaxed_in": "r²SCAN", "starting_structure": "a calculated one from the Alexandria database"}, "values": {"magnetic_order": "ferromagnetic", "kind_of_order_is_decided_in_this_method": false, "net_moment_μB_per_formula_unit": 0.74, "magnetisation_T": 0.028, "site_moments_μB": {"Sc": 0.24}, "spin_polarisation_at_fermi_level_percent": 13, "list_of_orders": [{"order": "spins opposed in none of the Sc–Sc pairs at 3.63 Å and all at 8.69 Å", "energy_meV_per_magnetic_atom": -9.2}, {"order": "parallel spins", "energy_meV_per_magnetic_atom": 0}, {"order": "spins opposed in 1/3 of the Sc–Sc pairs at 3.63 Å and none at 8.69 Å", "energy_meV_per_magnetic_atom": 2.2}]}, "ground_state": {"method": "r²SCAN", "program": "dft", "energy_above_hull_meV_per_atom": 43}, "notes_on_the_results": {"notes": ["By their coarse meshes of k-points, the list's energies can be several meV off.", "The magnetic order is undecided, since the lowest states are too close to rank with confidence. One of them has opposed spins and no net moment, and the values are for another. DFT often gives a metal weak moments that the real one lacks, so this one's may not be real.", "This is the lowest state found from nine collinear starts. The list's distances and energies, per Sc, are from rougher runs with fewer k-points, on the structure relaxed from parallel spins. With the two compared states relaxed and with the full k-points, the best other state lies 0.9 meV per Sc higher."]}}